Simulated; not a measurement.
{"formula": "Cs3AcU2Te6", "space_group": "C2/m", "property": "orbital make-up of the electronic states", "method": {"name": "r²SCAN+rVV10, with Löwdin's projections of the states", "program": "our DFT code", "known_error": "In our tests on 61 crystals, our DFT code and VASP agreed within 0.05 eV on a centre and 1 point on a share nine times in ten, but another choice of orbitals often changes a share by 10 to 60% of itself, and typically moves a centre by 0.1 eV, or by 0.3 for an early metal's d and 0.7 for a metal's p."}, "notes": ["Our DFT code projects the states on free atoms' orbitals, made orthogonal by Löwdin's method, and our own script averages over energy, so counts and shares are approximate.", "A shell's centre is the mean energy of the middle 80% of its filled states, over all its element's atoms, and its marks are the means around their 10% and 90% points. Its count includes its share of the bonds, so a formally empty shell has one too.", "Energies are from the valence-band top, and states are counted down to −12 eV, or −17 for Cs 5p, Ac 6d, U 6d, Te 5s and Te 5p. A shell may have gaps between its marks, so its centre is a mean and needn't be a level. Weight in a distant band can pull a mark far out, and the centre too.", "In reality the 5f states of U are much changed by spin–orbit coupling and by correlation, which are left out, so their figures are only a rough guide.", "The shares of the highest filled and the lowest empty state are means over any states that are degenerate with them. Those within 0.3 eV can differ, since a flatter band nearby can outweigh that state.", "The rest of the states lies in shells that aren't named, such as most elements' outer s, or in no orbital, as between the atoms. Most metals' empty p shells aren't projected on, so their neighbours' counts and shares take in part of that weight.", "The empty d shell of Cs isn't projected on, so the other atoms' shares take in part of that weight.", "The d shells of Ac and U are wide enough to take in part of the neighbours' states, so their weight in the filled states can be too high.", "The f shell of Ac is empty in the free atom, so its count is mixed in from other states, and its weight in the filled states depends much on the projection.", "These states are calculated without spin–orbit coupling, which would split Cs 5p and Te 5p.", "The remaining notes are on the crystal's structure and ground state.", "A partly filled 5f shell has several states in r²SCAN, and a calculation can end in one that is up to 0.1 eV per atom above the lowest, with another gap and another ranking of the magnetic orders.", "The ground state's moments on uranium are the spins alone, without the orbital moments that spin–orbit coupling brings. The real moments on uranium, and their order, may be quite different, or they may vanish.", "The ground state's two gaps alone don't show whether spin–orbit coupling has inverted the bands.", "With spin–orbit coupling a gap in r²SCAN+rVV10 is usually too narrow, unless the bands are inverted, so it needn't be nearer the real one than the gap without.", "r²SCAN+rVV10 can choose the wrong magnetic order, or give one to a crystal that really has none."], "caution": "The crystal's structure or ground state is in some doubt; see the notes after the results.", "values": {"filled_shells": {"Cs 5p": {"electrons_per_atom": 6.0, "centre_eV": -9.68, "lower_mark_eV": -10.0, "upper_mark_eV": -9.5}, "Ac 6d": {"electrons_per_atom": 1.8, "centre_eV": null, "lower_mark_eV": null, "upper_mark_eV": -2.2}, "Ac 5f": {"electrons_per_atom": 0.4, "centre_eV": -3.51, "lower_mark_eV": -11.0, "upper_mark_eV": -1.8}, "U 6d": {"electrons_per_atom": 1.9, "centre_eV": null, "lower_mark_eV": null, "upper_mark_eV": -2.3}, "U 5f": {"electrons_per_atom": 3.2, "centre_eV": -0.17, "lower_mark_eV": -1.3, "upper_mark_eV": 0.0}, "Te 5s": {"electrons_per_atom": 1.7, "centre_eV": -11.13, "lower_mark_eV": -11.4, "upper_mark_eV": -10.3}, "Te 5p": {"electrons_per_atom": 4.7, "centre_eV": -2.62, "lower_mark_eV": -3.6, "upper_mark_eV": -1.9}}, "shares_within_0.3_eV_of_the_valence_band_top_percent": {"U 5f": 95, "Te 5p": 3, "U 6d": 1, "Ac 6d": 1, "the rest": 1}, "shares_within_0.3_eV_of_the_conduction_band_bottom_percent": {"U 6d": 46, "Ac 6d": 22, "Te 5p": 7, "U 5f": 5, "Ac 5f": 1, "the rest": 20}, "shares_of_the_highest_filled_state_percent": {"U 5f": 92, "Te 5p": 6}, "shares_of_the_lowest_empty_state_percent": {"U 6d": 48, "Ac 6d": 23, "Te 5p": 6, "the rest": 22}, "other_spins_edge_below_the_valence_band_top_eV": 1.52, "other_spins_edge_above_the_conduction_band_bottom_eV": 0.25, "top_and_bottom_have_opposite_spins": false}, "structure": {"cell": {"a": 8.179, "b": 14.16, "c": 9.287, "beta": 107.08}, "sites": [["Cs", "2a", 0, 0, 0], ["Cs", "4g", 0, 0.337, 0], ["Ac", "2d", 0, 0.5, 0.5], ["U", "4h", 0, 0.1671, 0.5], ["Te", "4i", 0.2212, 0, 0.6981], ["Te", "8j", 0.2391, 0.3277, 0.6999]], "relaxed_in": "r²SCAN+rVV10", "starting_structure": "a calculated one from the Alexandria database"}, "ground_state": {"method": "r²SCAN+rVV10", "program": "our DFT code", "energy_above_hull_meV_per_atom": null, "magnetic_order": "ferromagnetic", "kind_of_order_is_decided_in_this_method": false}, "notes_on_the_results": {"notes": ["Part of Ac 6d lies far down, among the s bands, which pull its lower mark down to −11.1 eV, and can pull its centre too, which comes out at −3.76 eV, so neither is given as a value.", "Part of U 6d lies far down, among the s bands, which pull its lower mark down to −11.0 eV, and can pull its centre too, which comes out at −3.69 eV, so neither is given as a value.", "The highest energy at which Cs 5p holds most of the states is −9.32 eV, and the next band begins 5.10 eV above that.", "The remaining notes are on the crystal's structure and ground state.", "The magnetic order is undecided, since the lowest states are too close to rank with confidence.", "The gap depends on the order: in r²SCAN+rVV10 and on the same k-points, another state, with opposed spins and no net moment, has a gap that is 0.08 eV wider.", "In r²SCAN+rVV10, a gap as narrow as this crystal's is often half the real one, or less.", "A run with spin–orbit coupling can settle in several states, so it was started both afresh and from the saved density of a run without the coupling. The start from the density gives the values with the coupling, since it ended 18 meV per uranium atom below the fresh start, which had a gap of 0.18 eV. These starts can't rule out a still lower state. Each run that read the density was on our DFT code, and its time includes a repeat of the run that saved it."]}, "run_times": {"this_property": ["Our DFT code, r²SCAN+rVV10 single point with density of states (12 atoms, 100 k-points, 448-point k-mesh for the density of states, spin-polarised): 11 min on 16 vCPUs (Intel Xeon)."]}}